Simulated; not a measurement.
{"formula": "Pd9PtZn2", "space_group": "P4/mmm", "property": "Bader charges", "method": {"name": "r²SCAN, with Bader's analysis of the density", "program": "our DFT code", "known_error": "In our tests on over 100 crystals, our DFT code's and VASP's mean charges of an element differed by 0.01 e in the median, and by about 0.3 e at most, in perchlorates, where our DFT code's match a calculation with all the electrons."}, "notes": ["Sites are numbered by element in the order of the structure's list, and are given only where an element's atoms differ by 0.05 e or more.", "A Bader charge is not an oxidation state: in a salt it's usually smaller, and in an alloy it also counts how the atoms share the space.", "Our own script averages the atoms' charges, and gives any maximum of the density on a bond between two like atoms of a non-metal or metalloid to those atoms.", "Electrons between the atoms, as in an electride, count as an atom's unless the density has a maximum there.", "The values leave out spin–orbit coupling."], "values": {"mean_charges_e": {"Pd": -0.1, "Pt": -0.23, "Zn": 0.58}, "charges_of_unlike_sites_e": {"Pd1": 0.04, "Pd2": -0.19, "Pd3": -0.17, "Pd4": -0.06}, "mean_basin_volumes_Å3": {"Pd": 15.2, "Pt": 16.9, "Zn": 11.1}}, "structure": {"cell": {"a": 3.871, "c": 11.738}, "sites": [["Pd", "1a", 0, 0, 0], ["Pd", "2e", 0, 0.5, 0.5], ["Pd", "2g", 0, 0, 0.3354], ["Pd", "4i", 0, 0.5, 0.1714], ["Pt", "1c", 0.5, 0.5, 0], ["Zn", "2h", 0.5, 0.5, 0.3355]], "relaxed_in": "r²SCAN", "starting_structure": "a calculated one from the Alexandria database"}, "ground_state": {"method": "r²SCAN", "program": "our DFT code", "energy_above_hull_meV_per_atom": 23, "magnetic_order": "none"}, "run_times": {"this_property": ["Our DFT code, r²SCAN single point with Bader charges (12 atoms, 486 k-points): 33 s on 4 vCPUs (AMD EPYC)."]}}